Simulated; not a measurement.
{"formula": "C16H12CoN2O6", "space_group": "P2_1/c", "property": "effective masses", "method": {"name": "r²SCAN+rVV10 without spin–orbit coupling or phonons, as the bare bands' conductivity masses, averaged over each edge's carriers at 300 K", "program": "The DFT code and BoltzTraP2 26.3.1"}, "notes": ["The layers lie in the bc plane.", "A carrier's mass is the harmonic mean over directions.", "The distance to the next band is the least at one k-point, among the states within 0.1 eV of the edge.", "A density-of-states mass is that of one band with both spins which would hold as many carriers.", "The moments are held in their order, which a real crystal may have lost at 300 K. Another order, even of nearly the same energy, can halve or double a heavy mass.", "Values are capped at 50 mₑ. A heavier mass is only rough, and the interpolation's noise can make it far too light.", "Coordinates of k are in the reciprocal axes of the conventional cell.", "The remaining notes are on the crystal's structure and ground state.", "Without a U, the gap in r²SCAN+rVV10 of a compound with moments on an open d shell can be several times too narrow.", "r²SCAN+rVV10 can choose the wrong magnetic order, or give one to a crystal that really has none."], "caution": "Some of these results are doubtful; see the notes after them.", "structure": {"cell": {"a": 15.193, "b": 6.618, "c": 7.222, "beta": 95.13}, "sites": [["N", "4e", 0.4655, 0.2153, 0.7874], ["H", "4e", 0.0293, 0.1425, 0.3968], ["H", "4e", 0.0706, 0.1297, 0.6039], ["H", "4e", 0.2063, 0.0893, 0.9001], ["H", "4e", 0.2235, 0.0544, 0.3687], ["H", "4e", 0.36, 0.1031, 0.0562], ["H", "4e", 0.376, 0.043, 0.5314], ["Co", "2a", 0, 0, 0], ["C", "4e", 0.1175, 0.7437, 0.2723], ["C", "4e", 0.207, 0.7334, 0.3732], ["C", "4e", 0.2446, 0.5474, 0.4266], ["C", "4e", 0.2541, 0.588, 0.9111], ["C", "4e", 0.3293, 0.539, 0.5137], ["C", "4e", 0.3385, 0.5937, 0.0003], ["C", "4e", 0.3763, 0.7191, 0.5498], ["C", "4e", 0.4636, 0.7144, 0.6394], ["O", "4e", 0.0617, 0.2198, 0.4967], ["O", "4e", 0.0677, 0.5867, 0.2667], ["O", "4e", 0.0949, 0.5922, 0.6955]], "relaxed_in": "r²SCAN+rVV10", "starting_structure": "a measured one from the Crystallography Open Database"}, "values": {"electron_mass_mₑ": 8.4, "electron_masses_by_direction_mₑ": {"along b": 5.0, "normal to the ab plane": 8.0, "along a": 32}, "electron_mass_within_layers_mₑ": 6.2, "electron_density_of_states_mass_mₑ": 3.1, "effective_density_of_conduction_states_at_300_K_per_cm3": 1.4e+20, "conduction_bottom_at": "Γ", "distance_to_the_next_conduction_band_of_its_spin_eV": 0.01, "distance_to_the_conduction_bottom_of_the_other_spin_eV": 0.24, "hole_mass_mₑ": 13, "hole_masses_by_direction_mₑ": {"along c": 8.6, "along b": 8.7, "normal to the bc plane": "over 50"}, "hole_mass_within_layers_mₑ": 8.6, "hole_density_of_states_mass_mₑ": 5.0, "effective_density_of_valence_states_at_300_K_per_cm3": 2.8e+20, "valence_top_at": "zone-boundary point k = (0.5, 0, 0)", "distance_to_the_next_valence_band_of_its_spin_eV": 0.0, "distance_to_the_valence_top_of_the_other_spin_eV": 0.65}, "ground_state": {"method": "r²SCAN+rVV10", "program": "dft", "energy_above_hull_meV_per_atom": 214, "magnetic_order": "ferromagnetic", "kind_of_order_is_decided_in_this_method": false}, "notes_on_the_results": {"notes": ["The valence band comes within 0.02 eV of its top at Γ too.", "Holes, whose edge lies at the zone-boundary point k = (0.5, 0, 0): 8.58 mₑ along c, 8.71 along b and over 3600 normal to the bc plane, with a harmonic mean of 13.0. Within the layers the mass runs from 8.58 mₑ along c to 8.71 along b, with a harmonic mean of 8.64. Their band comes within 0.02 eV of that edge at Γ, where the gap counts as direct. Their density-of-states mass, that of one band with both spins which would hold as many carriers as all their valleys do, is 4.99 mₑ. At the edge's own wavevector, the next band of its spin lies 0.08 eV lower. Among the states within 0.1 eV of the edge, that vertical distance falls to zero. The other spin's edge lies about 0.65 eV lower.", "The gap of these bands, 1.68 eV, is well under HSE06's, 3.75, but HSE06 can overstate the gaps of such compounds, so either may be the nearer.", "The remaining notes are on the crystal's structure and ground state.", "The magnetic order is undecided, since the lowest states are too close to rank with confidence."], "on_the_method": {"known_error": "We have no test on magnets or on bands as narrow as its electrons' and holes', whose masses depend strongly on the functional, and whose real carriers often hop as small polarons."}}, "run_times": {"this_property": ["r²SCAN+rVV10 single point with band energies, 6 runs (74 atoms, 60 k-points, spin-polarised): from 43 s (bands at 1 k-point) to 3.9 min (bands at 320 k-points) on 16 vCPUs (AMD EPYC), summing to 12 min.", "BoltzTraP2, band interpolation and Boltzmann transport (74 atoms, 11 bands, 184 irreducible k-points): 4 s on 4 vCPUs (AMD EPYC).", "Together these used 3.2 vCPU-hours."]}}